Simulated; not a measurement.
{"formula": "Sr2PdRhO6", "space_group": "C2/m", "property": "altermagnetism and spin splitting", "method": {"name": "r²SCAN", "program": "dft", "known_error": "Its classing of a given order agreed with a second analysis for all 137 antiferromagnets in our tests, so it is as sure as the calculated order and structure."}, "notes": ["The remaining notes are on the crystal's structure and ground state.", "r²SCAN can choose the wrong magnetic order, or give one to a crystal that really has none."], "caution": "The crystal's structure or ground state is in some doubt; see the notes after the results.", "structure": {"cell": {"a": 9.678, "b": 5.467, "c": 5.669, "beta": 124.97}, "sites": [["Sr", "4i", 0.2497, 0, 0.7454], ["Pd", "2a", 0, 0, 0], ["Rh", "2d", 0, 0.5, 0.5], ["O", "4i", 0.2509, 0, 0.1692], ["O", "8j", 0.0485, 0.2502, 0.306]], "relaxed_in": "r²SCAN", "starting_structure": "a calculated one from the Alexandria database"}, "values": {"is_altermagnet": false, "largest_spin_moment_within_a_sphere_μB": 0.61}, "ground_state": {"method": "r²SCAN", "program": "dft", "energy_above_hull_meV_per_atom": 39, "magnetic_order": "antiferromagnetic"}, "notes_on_the_results": {"notes": ["In the calculated order, spins are opposed in all of the Rh–Rh pairs at 5.47 Å and in half at 5.56 Å. The real crystal's pattern can be another.", "It isn't an altermagnet, since a translation takes one spin's atoms to the other's, which makes the two spins' bands the same at every k-point. None of the orders that were searched is one.", "The remaining notes are on the crystal's structure and ground state.", "Without a U, the gap in r²SCAN of a compound with moments on an open d shell can be several times too narrow.", "The ground state leaves out spin–orbit coupling, which is strong on Rh, and can change or remove the moments, and with them the order and any gap."]}}